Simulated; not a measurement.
{"formula": "YNi3Al2", "space_group": "P6/mmm", "property": "optical response and colour of a metal", "method": {"name": "r²SCAN", "program": "dft", "known_error": "In our tests on 21 metals, its reflectance near 633 nm missed the measured one by 4 percentage points in the median, but by 19 to 28 in copper, TiN and AuAl₂, and in an earlier test by 38 in VN."}, "notes": ["The spectrum is that of independent particles, without local fields or spin–orbit coupling. The free electrons' damping isn't calculated, but taken as 0.1 eV. The transitions between bands are smeared by 0.1 eV, and their lifetimes, which would smooth peaks and dips, are left out.", "A reflectance is a flat surface's at normal incidence, and the colour is that of its mirror reflection in daylight. They and ε are means over polarisations. The film is free-standing and has that mean ε, and the sunlight is AM1.5G. The sphere is far smaller than the wavelength, and a value for a range is a mean over photon energy. The dip is the lowest clear local minimum from 390 to 750 nm, and its place is only rough.", "The lowest plasmon is taken as the first energy at which ε₁ rises through zero with an ε₂ under 2, or under 5 if that zero is sharp. The strongest peak of energy loss can lie far higher. Over 8 eV ε₁ often grazes zero, so the plasmon can be many eV wide, and another zero could have counted. Its energy hasn't been tested against measurement."], "caution": "The crystal's structure or ground state is in some doubt; see the notes after the results.", "values": {"unscreened_plasma_energy_of_free_electrons_eV": 5.38, "least_unscreened_plasma_energy_over_polarisations_eV": 3.56, "polarisation_of_plasmon_and_onset": "along c", "lowest_plasmon_eV": 15.9, "interband_onset_eV": null, "reflectance_percent": {"450 nm": 43, "550 nm": 43, "633 nm": 55, "650 nm": 59}, "permittivity_at_633_nm": {"ε1": -4.8, "ε2": 9.0}, "dip_in_reflectance": {"wavelength_nm": 510, "reflectance_percent": 38}, "interband_ε2": {"0.5 eV": 62, "0.75 eV": 42, "1 eV": 26, "1.25 eV": 19, "1.5 eV": 16, "2 eV": 8.5, "3 eV": 9.9, "5 eV": 6.5}, "plasmonic_quality_−ε1/ε2_at_633_nm": 0.54, "colour_CIELAB": {"L*": 73, "a*": 10, "b*": 3, "C*": 10}, "sunlight_absorbed_by_an_opaque_piece_percent": 39, "daylight_through_a_10_nm_film_percent": 44, "width_of_hyperbolic_range_eV": 0.0, "absorption_of_a_small_sphere_in_water_um2_per_um3": {"400 to 700 nm": 22, "700 to 1350 nm": 5.2}, "mean_interband_ε2_from_800_to_2500_nm": 31}, "structure": {"cell": {"a": 5.198, "c": 3.758}, "sites": [["Y", "1a", 0, 0, 0], ["Ni", "3g", 0.5, 0, 0.5], ["Al", "2c", "1/3", "2/3", 0]], "relaxed_in": "r²SCAN", "starting_structure": "a calculated one from the Alexandria database"}, "ground_state": {"method": "r²SCAN", "program": "dft", "energy_above_hull_meV_per_atom": 13, "magnetic_order": "none"}, "notes_on_the_results": {"notes": ["The free electrons' plasma energy is 5.38 eV (3.6 across c and 7.8 along c). The plasmon is given for light polarised along c, where the crystal conducts best. With the transitions between bands, the lowest plasmon lies at 15.90 eV, where that polarisation's ε₁ rises through zero and ε₂, with the free electrons' part, is 0.80.", "Up to 8 eV, the mean ε₂ of the transitions between bands has a local peak of 12 at 3.5 eV. For light polarised along c, the ε₂ of the transitions between bands is already over 1 at 0.3 eV, the lowest energy that is looked at, so no onset is given. A clear window, in which it stays under 1 just above the plasmon, is looked for only where the plasmon lies under 5 eV.", "At 633 nm, by axis, ε is −2.9 + 9.8i across c and −8.6 + 7.4i along c. Depending on the polarisation, it reflects 49% across c and 68% along c, a contrast of 19 points.", "Between 0.5 and 5 eV, a small sphere of it in water absorbs with its most prominent peak at 2.25 eV, where its cross-section for each volume is 24 μm² per μm³ and ε is −4.1 + 9.7i for the polarisation that absorbs most. By 5 eV that cross-section has risen further, to 74. The sphere's plasmon needs ε₁ near −3.5 and a small ε₂.", "From 2.22 eV to 3.59 eV, ε₁ is negative for one polarisation and positive for another, and that is the widest of several such stretches. But to count as hyperbolic it has to be larger in size than ε₂ in both, and no such range is 0.05 eV wide. Within that stretch it comes nearest at 3.42 eV, where ε is 5.4 + 11i across c and −3.8 + 8.3i along c.", "The remaining notes are on the crystal's structure and ground state.", "The crystal lies 13 meV per atom above another structure of this formula, one built by analogy with a form of YNi₃Ga₂, in space group P6/mmm too but with its atoms arranged differently."]}, "run_times": {"this_property": ["r²SCAN single point with independent-particle optics (6 atoms, 972 k-points, 86 bands, k·p interpolation between the k-points): 52 s on 4 vCPUs (AMD EPYC)."]}}